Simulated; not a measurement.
{"formula": "AgAuZn", "space_group": "Cm", "property": "Bader charges", "method": {"name": "r²SCAN, with Bader's analysis of the density", "program": "our DFT code", "known_error": "In our tests on over 100 crystals, our DFT code's and VASP's mean charges of an element differed by 0.01 e in the median, and by about 0.3 e at most, in perchlorates, where our DFT code's match a calculation with all the electrons."}, "notes": ["Sites are numbered by element in the order of the structure's list, and are given only where an element's atoms differ by 0.05 e or more.", "A Bader charge is not an oxidation state: in a salt it's usually smaller, and in an alloy it also counts how the atoms share the space.", "Our own script averages the atoms' charges, and gives any maximum of the density on a bond between two like atoms of a non-metal or metalloid to those atoms.", "Electrons between the atoms, as in an electride, count as an atom's unless the density has a maximum there.", "The values leave out spin–orbit coupling."], "caution": "The crystal's structure or ground state is in some doubt; see the notes after the results.", "values": {"mean_charges_e": {"Ag": 0.02, "Au": -0.54, "Zn": 0.52}, "charges_of_unlike_sites_e": {"Ag1": -0.03, "Ag2": 0.07}, "mean_basin_volumes_Å3": {"Ag": 16.3, "Au": 20.0, "Zn": 12.4}}, "structure": {"cell": {"a": 8.583, "b": 4.121, "c": 5.648, "beta": 102.58}, "sites": [["Ag", "2a", 0, 0, 0], ["Ag", "2a", 0.3291, 0, 0.1779], ["Au", "2a", 0.3349, 0, 0.683], ["Au", "2a", 0.6605, 0, 0.3599], ["Zn", "2a", 0.6666, 0, 0.8493], ["Zn", "2a", 0.9958, 0, 0.5034]], "relaxed_in": "r²SCAN", "starting_structure": "a calculated one from the Alexandria database"}, "ground_state": {"method": "r²SCAN", "program": "our DFT code", "energy_above_hull_meV_per_atom": 47, "magnetic_order": "none"}, "notes_on_the_results": {"notes": ["The remaining notes are on the crystal's structure and ground state.", "The crystal lies 47 meV per atom above another structure of this formula, one built by analogy with a form of CeAuZn, in space group P6_3/mmc."]}, "run_times": {"this_property": ["Our DFT code, r²SCAN single point with Bader charges (6 atoms, 972 k-points): 58 s on 4 vCPUs (Intel Xeon)."]}}